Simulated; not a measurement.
{"material": "amorphous SiO₂/largely crystalline HfO₂ with an oxide layer of 50% Mo and 50% P", "family": "dipole layers between amorphous silica and largely crystalline hafnia", "design": {"dopant": "Mo", "codopant": "P", "share": 50}, "added_cations_1e14_per_cm2": {"Mo": 3.63, "P": 3.63}, "method": "Learned potentials made this structure. NEP89 quenched the two films, and PET-MAD relaxed them, and then, with every mass set to 25 u, melted the middle of the stack at 5000 K, held it at 3200 K for 4.5 ps, cooled it to 1400 K in 9 ps and then to 100 K, and relaxed it. r²SCAN at 500 eV (PAW, Γ point, dipole correction) then relaxed it for up to 12 steps, towards 0.12 eV/Å. Atoms tagged 0 stayed where the potentials put them, and those tagged 2 moved as one body. The undoped stacks' and crystalline oxides' values were calculated beforehand in the DFT code, with the same PAW files. A threshold shift is the vacuum step of a blank, which is the same stack with a layer of HfO₂, less this stack's. In trials with P alone, no chain of bonds joined the silica to the hafnia in 3 of 16 cells. The shift of such a cell is that of two separate faces with the oxide between them, and not of a bonded gate stack.", "check_against_measurements": "This method missed its check: for six elements, differences between mean shifts were 0.32 V off, where 0.25 was allowed and predicting no change gives 0.44. That supports a large change's direction, and not its size. The other quantities are unchecked. No measured shift was compared for Mo. No measured shift was compared for P.", "limits": "There is no silicon channel, gate metal or fixed charge, and the layer was put at the interface by hand. The potentials have no explicit long-range electrostatics. PET-MAD's energies favour large dipoles more than r²SCAN's do, so it probably exaggerates differences between layers. The slab's free faces can set its gap. The melt's height is fixed by an assumed volume for each oxide, which the added thickness mostly repeats.", "note": "This is one small glass. Its step scatters from glass to glass by 0.6 to 1.2 V, depending on the layer, so only the mean of many is a prediction. A state's shares are as the DFT code divides it among the atoms, and another division would give other shares.", "zero_of_the_shifts": "The blank only adds HfO₂ to HfO₂, which should shift nothing, yet its vacuum step lies 0.26 ± 0.05 V from that of the stack with no layer, for an unknown cause. So the zero of these shifts is unsure by about that much, and those from the blank were mostly more negative than the measured ones.", "threshold_shift_of_all_cells_V": {"mean": -0.335, "standard_error": 0.084, "cells": 124, "mean_from_the_stack_with_no_layer": -0.061}, "r2SCAN": {"vacuum_step_hafnia_less_silica_eV": -0.79, "slab_gap_eV": 1.91, "highest_filled_state_shares": {"O": 0.94, "Si": 0.0, "Hf": 0.05, "Mo": 0.0, "P": 0.0}, "lowest_empty_state_shares": {"O": 0.38, "Si": 0.0, "Hf": 0.01, "Mo": 0.58, "P": 0.02}, "threshold_shift_V": -0.891, "largest_force_left_eV_per_angstrom": 0.132, "dopants": {"Mo": {"effective_coordination_number": 3.55, "oxygen_bond_angstrom": 1.767, "share_of_its_oxygens_on_Si": 0.0, "share_of_its_oxygens_on_Hf": 0.24}, "P": {"effective_coordination_number": 3.91, "oxygen_bond_angstrom": 1.537, "share_of_its_oxygens_on_Si": 0.12, "share_of_its_oxygens_on_Hf": 0.38}}, "Si_O_Si_bridges": 47, "oxygens_on_one_Si": 2, "O_O_bonds": 0}, "structure_from_the_learned_potentials": {"cell_angstrom": [10.5, 10.5, 31.0], "elements": "O O Si O O Si O Si Si O O O Si O O O O O O O O O O Si O O O O O Si Si O Si Si O O O O Si O O O O Si Si O Si Si Si O O Si Si O Si O O O Si O O O Si O Si O O Si O O O Si O O Hf O O O Hf O Hf O O O O O O Hf O O Hf O O O O O Hf O Hf O Hf O Hf O Hf Hf O Hf Hf Hf O Hf O O Hf O O Hf O Hf O Hf O O O O O O O O Hf Hf O Hf O O O O Hf O Hf O O O Mo O O O O O P O O Mo Mo O O O Mo P O P O O O P O O O O O O O O", "tags": "101110010000011110111100011001100101111000100010100000101101001000011010121221211211122112111121122211222212222121212122112212211112111222211212111111111111111111111111111111", "positions_angstrom": [[6.723, 7.469, 11.376], [4.267, 9.809, 8.915], [2.054, 1.204, 11.844], [2.3, 10.286, 12.619], [1.324, 4.48, 12.024], [1.011, 0.326, 6.868], [6.202, 9.382, 6.994], [7.535, 10.486, 12.039], [4.406, 6.244, 7.336], [1.91, 1.123, 5.766], [3.037, 5.492, 7.727], [6.726, 3.792, 5.307], [10.164, 8.204, 6.755], [1.107, 6.423, 10.117], [0.459, 1.574, 11.865], [6.519, 9.55, 12.909], [8.636, 3.006, 11.672], [7.624, 4.59, 7.725], [2.194, 8.967, 10.389], [4.33, 10.107, 15.139], [2.859, 2.433, 12.562], [2.636, 1.014, 10.337], [8.337, 10.475, 7.985], [10.288, 6.881, 9.296], [7.386, 8.302, 9.033], [1.985, 4.025, 9.507], [8.39, 9.495, 11.087], [5.408, 3.419, 7.588], [9.9, 5.67, 8.29], [2.804, 8.913, 11.898], [5.68, 8.251, 12.335], [10.489, 1.35, 7.573], [3.357, 1.663, 6.293], [1.954, 5.168, 10.656], [8.288, 2.269, 6.653], [9.808, 2.725, 13.963], [3.44, 5.689, 11.158], [3.289, 5.01, 13.641], [7.935, 8.062, 10.503], [9.252, 4.658, 5.803], [2.946, 2.609, 7.574], [0.332, 9.541, 6.142], [4.41, 8.977, 11.654], [2.288, 4.052, 7.902], [7.985, 3.82, 6.334], [8.599, 2.178, 9.289], [7.602, 2.522, 10.508], [4.647, 9.438, 7.374], [2.761, 10.159, 9.433], [0.233, 6.815, 6.12], [1.908, 10.267, 8.092], [6.268, 4.406, 8.578], [8.918, 1.454, 7.891], [4.84, 5.424, 5.97], [2.276, 3.821, 13.178], [10.433, 8.205, 8.369], [2.515, 7.536, 12.702], [6.562, 3.686, 10.014], [7.622, 9.087, 7.648], [9.173, 7.05, 10.449], [4.16, 0.255, 6.52], [5.475, 5.844, 8.545], [9.542, 1.982, 12.537], [4.175, 7.852, 7.126], [10.364, 5.351, 6.758], [8.543, 8.26, 6.595], [1.026, 4.237, 6.901], [3.604, 6.303, 12.683], [5.017, 6.981, 13.142], [4.233, 2.712, 5.376], [6.862, 1.183, 11.116], [5.255, 3.833, 5.992], [5.996, 9.019, 19.756], [6.72, 0.805, 25.633], [6.792, 2.706, 21.543], [6.724, 4.304, 25.643], [1.469, 0.803, 25.634], [0.949, 8.547, 14.583], [2.765, 9.545, 25.265], [8.992, 6.007, 20.369], [7.211, 5.868, 21.545], [9.491, 2.553, 23.874], [2.933, 4.185, 21.514], [5.87, 0.648, 21.846], [3.374, 1.686, 18.619], [9.162, 7.805, 25.686], [6.769, 6.051, 23.681], [4.652, 4.55, 20.2], [0.384, 4.423, 21.914], [6.765, 9.555, 23.676], [1.766, 6.054, 21.517], [0.466, 0.779, 22.052], [0.482, 2.585, 20.044], [5.489, 7.901, 22.04], [6.77, 2.561, 23.679], [0.719, 8.182, 17.383], [9.317, 3.976, 20.513], [1.517, 6.049, 23.681], [2.767, 2.549, 25.267], [6.721, 7.806, 25.635], [6.917, 9.339, 21.648], [3.535, 9.582, 20.254], [8.017, 9.551, 25.26], [4.237, 9.547, 23.874], [0.103, 0.803, 24.16], [8.018, 2.551, 25.264], [3.221, 5.986, 20.06], [8.018, 6.052, 25.266], [2.766, 6.047, 25.269], [0.102, 7.802, 24.16], [3.911, 7.799, 25.692], [4.676, 0.714, 19.976], [3.915, 4.297, 25.693], [4.836, 10.165, 17.878], [5.352, 7.799, 24.164], [2.843, 7.772, 21.794], [4.24, 6.049, 23.881], [9.926, 0.79, 20.168], [1.469, 7.799, 25.636], [0.106, 4.302, 24.164], [0.888, 6.946, 19.561], [1.943, 9.684, 21.558], [9.162, 0.799, 25.685], [9.489, 9.553, 23.868], [5.616, 4.46, 22.083], [3.91, 0.794, 25.687], [1.52, 2.559, 23.68], [9.025, 1.167, 18.382], [8.614, 9.823, 20.7], [2.97, 1.042, 21.427], [4.274, 7.698, 20.301], [5.356, 4.301, 24.168], [5.771, 6.248, 20.051], [1.749, 2.6, 21.618], [4.985, 2.597, 20.518], [4.242, 2.552, 23.88], [1.516, 9.55, 23.678], [9.165, 4.3, 25.687], [5.351, 0.799, 24.162], [0.341, 7.706, 22.02], [9.608, 7.957, 20.44], [1.473, 4.302, 25.642], [8.622, 2.025, 21.065], [9.49, 6.052, 23.877], [6.888, 8.995, 18.049], [1.564, 3.334, 14.591], [7.286, 0.011, 17.049], [8.645, 0.706, 12.958], [6.658, 1.065, 19.176], [4.021, 2.219, 16.351], [1.662, 7.27, 18.23], [9.411, 9.688, 15.902], [0.816, 0.889, 14.894], [0.437, 4.521, 17.079], [3.832, 0.311, 16.576], [8.242, 4.262, 22.25], [2.082, 3.409, 17.393], [8.415, 8.291, 18.558], [0.573, 9.48, 15.916], [3.478, 2.91, 17.68], [8.092, 7.711, 21.852], [7.552, 1.374, 17.926], [9.867, 4.513, 18.417], [3.025, 7.867, 18.393], [2.133, 10.368, 16.861], [0.405, 2.334, 14.979], [10.185, 5.387, 15.86], [4.382, 3.991, 18.201], [7.215, 4.058, 20.063], [1.732, 5.907, 17.484], [0.608, 9.59, 20.048], [10.416, 2.743, 16.351], [6.208, 7.891, 16.999], [7.241, 2.559, 17.136]]}, "structure_after_r2SCAN": {"cell_angstrom": [10.5, 10.5, 31.0], "elements": "O O Si O O Si O Si Si O O O Si O O O O O O O O O O Si O O O O O Si Si O Si Si O O O O Si O O O O Si Si O Si Si Si O O Si Si O Si O O O Si O O O Si O Si O O Si O O O Si O O Hf O O O Hf O Hf O O O O O O Hf O O Hf O O O O O Hf O Hf O Hf O Hf O Hf Hf O Hf Hf Hf O Hf O O Hf O O Hf O Hf O Hf O O O O O O O O Hf Hf O Hf O O O O Hf O Hf O O O Mo O O O O O P O O Mo Mo O O O Mo P O P O O O P O O O O O O O O", "tags": "101110010000011110111100011001100101111000100010100000101101001000011010121221211211122112111121122211222212222121212122112212211112111222211212111111111111111111111111111111", "positions_angstrom": [[6.711, 7.571, 11.369], [4.267, 9.809, 8.915], [2.043, 1.285, 11.895], [2.267, 10.363, 12.661], [1.37, 4.578, 11.999], [1.011, 0.326, 6.868], [6.202, 9.382, 6.994], [7.595, 10.549, 12.09], [4.406, 6.244, 7.336], [1.91, 1.123, 5.766], [3.037, 5.492, 7.727], [6.726, 3.792, 5.307], [10.164, 8.204, 6.755], [1.13, 6.465, 10.079], [0.464, 1.705, 12.0], [6.569, 9.617, 12.949], [8.655, 3.077, 11.678], [7.624, 4.59, 7.725], [2.218, 9.012, 10.429], [4.386, 11.014, 15.522], [2.856, 2.508, 12.62], [2.589, 1.052, 10.364], [8.337, 10.475, 7.985], [10.288, 6.881, 9.296], [7.386, 8.302, 9.033], [2.026, 4.057, 9.515], [8.423, 9.547, 11.113], [5.408, 3.419, 7.588], [9.9, 5.67, 8.29], [2.806, 9.001, 11.951], [5.699, 8.355, 12.355], [10.489, 1.35, 7.573], [3.357, 1.663, 6.293], [2.003, 5.239, 10.632], [8.288, 2.269, 6.653], [9.72, 2.978, 14.035], [3.464, 5.824, 11.126], [3.378, 5.082, 13.586], [7.952, 8.121, 10.512], [9.252, 4.658, 5.803], [2.946, 2.609, 7.574], [0.332, 9.541, 6.142], [4.416, 9.109, 11.724], [2.288, 4.052, 7.902], [7.985, 3.82, 6.334], [8.599, 2.178, 9.289], [7.632, 2.553, 10.525], [4.647, 9.438, 7.374], [2.76, 10.193, 9.451], [0.233, 6.815, 6.12], [1.908, 10.267, 8.092], [6.268, 4.406, 8.578], [8.918, 1.454, 7.891], [4.84, 5.424, 5.97], [2.305, 3.938, 13.17], [10.433, 8.205, 8.369], [2.527, 7.618, 12.752], [6.575, 3.695, 10.01], [7.622, 9.087, 7.648], [9.176, 7.084, 10.448], [4.16, 0.255, 6.52], [5.475, 5.844, 8.545], [9.538, 2.124, 12.647], [4.175, 7.852, 7.126], [10.364, 5.351, 6.758], [8.543, 8.26, 6.595], [1.026, 4.237, 6.901], [3.637, 6.402, 12.672], [5.037, 7.084, 13.147], [4.233, 2.712, 5.376], [6.906, 1.222, 11.15], [5.255, 3.833, 5.992], [6.03, 10.028, 20.254], [6.81, 1.785, 26.087], [6.881, 3.682, 22.003], [6.813, 5.284, 26.097], [1.559, 1.782, 26.088], [1.3, 9.14, 15.091], [2.855, 10.525, 25.718], [9.069, 6.976, 20.779], [7.279, 6.841, 21.985], [9.58, 3.532, 24.328], [3.042, 5.073, 21.914], [5.962, 1.633, 22.274], [3.357, 2.583, 19.058], [9.252, 8.784, 26.14], [6.858, 7.031, 24.135], [4.773, 5.486, 20.595], [0.476, 5.39, 22.359], [6.855, 10.534, 24.13], [1.878, 7.0, 21.993], [0.544, 1.753, 22.48], [0.557, 3.562, 20.474], [5.579, 8.861, 22.5], [6.859, 3.541, 24.133], [0.762, 8.924, 17.872], [9.397, 4.968, 20.927], [1.607, 7.028, 24.135], [2.857, 3.528, 25.721], [6.811, 8.786, 26.089], [7.003, 10.313, 22.107], [3.55, 10.524, 20.634], [8.107, 10.531, 25.714], [4.327, 10.527, 24.328], [0.193, 1.782, 24.614], [8.108, 3.53, 25.718], [3.347, 6.936, 20.58], [8.107, 7.031, 25.72], [2.856, 7.026, 25.723], [0.192, 8.781, 24.614], [4.0, 8.778, 26.145], [4.747, 1.628, 20.396], [4.005, 5.277, 26.147], [4.908, 11.098, 18.27], [5.441, 8.779, 24.618], [2.926, 8.748, 22.254], [4.33, 7.029, 24.335], [10.009, 1.753, 20.583], [1.559, 8.778, 26.09], [0.196, 5.282, 24.618], [0.992, 7.82, 20.086], [2.007, 10.636, 21.994], [9.252, 1.779, 26.139], [9.578, 10.532, 24.322], [5.674, 5.415, 22.517], [4.0, 1.773, 26.141], [1.61, 3.538, 24.134], [9.179, 2.057, 18.736], [8.724, 10.822, 21.23], [3.074, 1.998, 21.862], [4.358, 8.662, 20.769], [5.446, 5.281, 24.622], [5.859, 7.22, 20.486], [1.823, 3.546, 22.062], [5.172, 3.523, 20.807], [4.332, 3.531, 24.334], [1.605, 10.529, 24.131], [9.255, 5.28, 26.141], [5.441, 1.779, 24.615], [0.433, 8.7, 22.475], [9.688, 8.925, 20.905], [1.562, 5.281, 26.096], [8.667, 3.015, 21.401], [9.58, 7.031, 24.331], [6.94, 10.047, 18.522], [1.515, 3.672, 14.576], [7.492, 0.905, 17.332], [8.678, 0.806, 13.022], [6.802, 1.772, 19.458], [4.053, 3.085, 16.789], [1.728, 8.034, 18.713], [9.49, 10.014, 16.131], [0.681, 1.443, 15.353], [0.422, 5.308, 17.398], [3.858, 1.175, 16.965], [8.324, 5.23, 22.672], [2.008, 4.134, 17.634], [8.452, 9.335, 19.076], [0.656, 10.083, 16.31], [3.421, 3.77, 18.08], [8.173, 8.676, 22.284], [7.71, 2.233, 18.251], [9.784, 5.317, 18.688], [3.09, 8.645, 18.798], [2.186, 11.145, 17.241], [0.296, 2.884, 15.155], [10.345, 6.297, 16.177], [4.201, 4.936, 18.614], [7.262, 5.061, 20.511], [1.708, 6.623, 18.053], [0.683, 10.543, 20.474], [10.328, 3.628, 16.379], [6.241, 8.862, 17.575], [7.356, 3.468, 17.561]]}, "run_times": ["melt and quench of 2 cells with the learned potential PET-MAD, 64 runs (174 atoms): 2,265 to 5,448 s each on 4 vCPUs (AMD EPYC, Intel Xeon).", "r²SCAN relaxation, 127 runs (174 atoms): 117 to 1,138 s each on 16 vCPUs (AMD EPYC, Intel Xeon).", "HSE06 single point, 4 runs (174 atoms): 547 to 857 s each on 16 vCPUs (AMD EPYC)."]}